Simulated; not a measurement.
{"formula": "La6PTe3S2", "space_group": "C2/m", "property": "relaxed structure and formation energy", "method": {"name": "r²SCAN+rVV10", "program": "dft", "known_error": "On compounds with a large volume per atom in our tests, it missed measured formation enthalpies by 0.06 eV per atom and volumes by 1.7% on average. Its competing phases and elements may have used one too. Put on one zero, their energies agreed within 0.13 meV per atom in nine of ten, but about one magnetic run in fifty ended in another state."}, "notes": ["A learned potential took the relaxation's first steps, and DFT finished it. No distortion of lower symmetry was looked for, except any that an order of spins or orbitals brings, so the crystal may be unstable against one.", "The values with spin–orbit coupling rest on a further run, with no atom moved. All the others leave it out.", "The hull is built from a list of measured and predicted phases of these elements, in the same method. Most of those were relaxed by a learned potential and then loosely by DFT, which in a few left the potential's cell as it was.", "The states at the Fermi level are averaged over about 0.1 eV.", "A label such as La1 counts that element's sites, in the structure's order.", "The formation energy is relative to double hcp La, black P (measured enthalpies usually start from red P or else from white P, which lies higher), trigonal Te and orthorhombic S₈.", "Our list of phases has no other structure of this formula, so none was compared."], "structure": {"cell": {"a": 7.481, "b": 12.963, "c": 7.767, "beta": 108.73}, "sites": [["La", "4i", 0.2602, 0, 0.7878], ["La", "8j", 0.2363, 0.1655, 0.2125], ["P", "2a", 0, 0, 0], ["Te", "2d", 0, 0.5, 0.5], ["Te", "4h", 0, 0.1668, 0.5], ["S", "4g", 0, 0.3333, 0]], "relaxed_in": "r²SCAN+rVV10", "before_relaxation": {"source": "a calculated one from the Alexandria database", "space_group": "C2/m", "cell": {"a": 7.498, "b": 12.984, "c": 7.791, "beta": 108.72}, "sites": [["La", "4i", 0.2601, 0, 0.7878], ["La", "8j", 0.2363, 0.1655, 0.2123], ["P", "2a", 0, 0, 0], ["Te", "2d", 0, 0.5, 0.5], ["Te", "4h", 0, 0.1669, 0.5], ["S", "4g", 0, 0.3333, 0]]}}, "values": {"formation_energy_eV_per_atom": -2.08, "energy_above_hull_meV_per_atom": 0, "cohesive_energy_eV_per_atom": 5.63, "band_gap_eV": 0.0, "states_at_fermi_level_per_eV_per_atom": 0.38, "unenhanced_sommerfeld_coefficient_mJ_per_K2_per_mol_of_atoms": 0.89, "density_g_per_cm3": 6.11, "volume_Å3_per_atom": 29.72, "magnetic_order": "none", "formation_energy_with_spin_orbit_eV_per_atom": -2.078, "band_gap_with_spin_orbit_eV": 0.0, "states_at_fermi_level_with_spin_orbit_per_eV_per_atom": 0.38, "dimensions_of_bonding": 3, "is_polar": false, "nearest_neighbours_Å": {"La–P": 2.93, "La–S": 2.95, "La–Te": 3.26}, "neighbours": {"La1": "1 P at 2.93 Å, 2 S at 2.95 Å, 3 Te (2 at 3.27 and 1 at 3.28 Å) and 3 La (2 at 3.99 and 1 at 4.02 Å) [LaPS₂Te₃ octahedron, angles 83 to 95°]", "La2": "1 P at 2.93 Å, 2 S at 2.95 Å, 3 Te (2 at 3.26 and 1 at 3.28 Å) and 3 La (2 at 3.99 and 1 at 4.02 Å) [LaPS₂Te₃ octahedron, angles 83 to 95°]", "P": "6 La at 2.93 Å", "Te1": "6 La (4 at 3.26 and 2 at 3.28 Å)", "Te2": "6 La (2 at 3.26, 2 at 3.27 and 2 at 3.28 Å)", "S": "6 La at 2.95 Å"}, "lowest_mixture_of_other_formulas": [{"formula": "La6PTe5", "space_group": "C2/m", "share_of_atoms": 0.5, "formation_energy_eV_per_atom": -1.871, "structure_is_from": "Alexandria"}, {"formula": "LaS", "space_group": "Fm-3m", "share_of_atoms": 0.333, "formation_energy_eV_per_atom": -2.466, "structure_is_from": "the Materials Project"}, {"formula": "La2PTe", "space_group": "R-3m", "share_of_atoms": 0.167, "formation_energy_eV_per_atom": -1.913, "structure_is_from": "Alexandria"}], "energy_above_that_mixture_meV_per_atom": -4}, "notes_on_the_results": {"notes": ["Through its 1 P, 3 Te and 2 S, each La shares edges with 12 La, and corners with 6 La (La–P/S/Te–La 179 to 180°).", "No lower state came from starting with parallel spins."]}, "run_times": {"relaxation_and_ground_state": ["The learned potential PET-MAD, first guess at the structure, which DFT may not use (12 atoms): 9 s on 4 vCPUs (Intel Xeon).", "r²SCAN+rVV10 single point (12 atoms, 3×3×3 k-mesh, spin-polarised): 21 s on 4 vCPUs (AMD EPYC).", "r²SCAN+rVV10 single point, 4 runs (12 atoms): from 9 s (100 k-points, light settings) to 19 s (294 k-points) on 16 vCPUs (AMD EPYC), summing to 58 s.", "r²SCAN+rVV10 relaxation (12 atoms, 5×5×5 k-mesh, 4 steps): 27 s on 16 vCPUs (AMD EPYC).", "r²SCAN+rVV10 single point with band energies (12 atoms, 135 k-points, bands at 215 k-points): 37 s on 16 vCPUs (AMD EPYC).", "r²SCAN+rVV10 single point with density of states (12 atoms, 4×4×4 k-mesh, 8×8×8 k-mesh for the density of states): 19 s on 16 vCPUs (AMD EPYC).", "r²SCAN+rVV10+SOC single point with density of states (12 atoms, 4×4×4 k-mesh, 8×8×8 k-mesh for the density of states): 99 s on 16 vCPUs (AMD EPYC).", "Together these used 66 vCPU-minutes."]}}